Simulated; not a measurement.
{"formula": "BaYCuSe3", "space_group": "Cmcm", "property": "self-trapping of a carrier as a small polaron", "of": {"carrier": "hole"}, "method": {"name": "r²SCAN+rVV10 supercell at one k-point, searched from several distortions in PBEsol, with the carrier's self-interaction avoided by taking its energy from an orbital of the distorted, neutral cell and its forces from a run with a twentieth of it", "program": "VASP 6.6.1, with our DFT code for the permittivities", "known_error": "In 34 cases in oxides and halides, of which only three were free holes, it agreed with measurement on whether a carrier traps itself."}, "notes": ["A starting distortion around a single atom was calculated for Cu and Se, and for no other element.", "Only a few of the crystal's bonds and sites were distorted, so a trap elsewhere isn't ruled out.", "The remaining notes are on the crystal's structure and ground state.", "r²SCAN+rVV10 puts Cu's and Ag's filled d levels too high, so such a compound's gap is typically 0.6 to 1.1 eV too narrow, and can close."], "values": {"trapping_energy_eV": 0.0}, "structure": {"cell": {"a": 4.148, "b": 13.908, "c": 10.591}, "sites": [["Ba", "4c", 0, 0.2538, 0.25], ["Y", "4a", 0, 0, 0], ["Cu", "4c", 0, 0.533, 0.25], ["Se", "4c", 0, 0.9321, 0.25], ["Se", "8f", 0, 0.3648, 0.5616]], "relaxed_in": "r²SCAN+rVV10", "starting_structure": "a calculated one from the Materials Project"}, "ground_state": {"method": "r²SCAN+rVV10", "program": "our DFT code", "energy_above_hull_meV_per_atom": 0, "magnetic_order": "none"}, "notes_on_the_results": {"notes": ["The supercell has 60 atoms, and its images lie 10.6 Å apart. In that cell, at one mean-value k-point, away from Γ, VASP relaxed six starting distortions with PBEsol, in which none bound the hole, and then the likeliest of them with r²SCAN+rVV10. In r²SCAN+rVV10, at that k-point, the undistorted cell's highest filled orbital is 51% on Cu and 44% on Se, counting only what lies within spheres about the atoms.", "No self-trapped hole was found. From the likeliest starting structure it spread too far to count as localised in both functionals, even when the forces that it exerts on the atoms were artificially increased. So the trapping energy is given as 0. A large polaron, wider than the cell, isn't ruled out."]}, "run_times": {"this_property": ["Our DFT code, r²SCAN single point, 2 runs (12 atoms): 16 s (144 k-points) and 19 s (48 k-points) on 4 vCPUs (AMD EPYC).", "Our DFT code, r²SCAN single point with band energies, 2 runs (12 atoms, 48 k-points): 17 s (bands at 8 k-points) and 29 s (bands at 52 k-points) on 4 vCPUs (AMD EPYC).", "Our DFT code, r²SCAN DFPT Γ-point phonons, permittivity and Born charges with their ground state (12 atoms, 96 k-points, further k-points of its own for the field's response): 79 s on 16 vCPUs (AMD EPYC).", "pydefect, finite-size charge corrections, 3 runs: 3 to 4 s each on 4 vCPUs (AMD EPYC), summing to 11 s."]}}